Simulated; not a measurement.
{"formula": "HfZrCu6", "space_group": "R-3", "property": "relaxed structure and formation energy", "method": {"name": "r²SCAN", "program": "dft", "known_error": "On alloys and other crystals with few anions or none in our tests, it missed measured formation enthalpies by 0.05 eV per atom and volumes by 1.5% on average. Its competing phases and elements may have used any of our builds. Put on one zero, their energies agreed within 0.13 meV per atom in nine of ten, but about one magnetic run in fifty ended in another state."}, "notes": ["A learned potential took the relaxation's first steps, and DFT finished it. No distortion of lower symmetry was looked for, except any that an order of spins or orbitals brings, so the crystal may be unstable against one.", "The values with spin–orbit coupling rest on a further run, with no atom moved. All the others leave it out.", "The hull is built from a list of measured and predicted phases of these elements, in the same method. Most of those were relaxed by a learned potential and then loosely by DFT, which in a few left the potential's cell as it was.", "In our tests the cohesive energies of 22 transition metals missed by 0.4 eV per atom on average, and a compound carries its elements' errors in proportion.", "The states at the Fermi level are averaged over about 0.1 eV.", "The formation energy is relative to hcp Hf, ω-Zr (lower in r²SCAN than its usual form) and fcc Cu.", "Our list of phases has no other structure of this formula, so none was compared."], "values": {"formation_energy_eV_per_atom": -0.096, "energy_above_hull_meV_per_atom": 81, "cohesive_energy_eV_per_atom": 4.52, "band_gap_eV": 0.0, "states_at_fermi_level_per_eV_per_atom": 0.68, "unenhanced_sommerfeld_coefficient_mJ_per_K2_per_mol_of_atoms": 1.6, "density_g_per_cm3": 9.54, "volume_Å3_per_atom": 14.16, "magnetic_order": "none", "formation_energy_with_spin_orbit_eV_per_atom": -0.096, "band_gap_with_spin_orbit_eV": 0.0, "states_at_fermi_level_with_spin_orbit_per_eV_per_atom": 0.68, "dimensions_of_bonding": 3, "is_polar": false, "nearest_neighbours_Å": {"Cu–Cu": 2.42, "Hf–Cu": 2.69, "Zr–Cu": 2.7}, "neighbours": {"Hf": "12 Cu (6 at 2.69 and 6 at 2.82 Å) and 2 Zr at 3.56 Å", "Zr": "12 Cu (6 at 2.70 and 6 at 2.83 Å) and 2 Hf at 3.56 Å", "Cu": "8 Cu (4 at 2.42 to 2.56 and 4 at 2.88 Å), 2 Hf at 2.69 and 2.82 Å and 2 Zr at 2.70 and 2.83 Å"}, "lowest_mixture_of_other_formulas": [{"formula": "Zr14Cu51", "space_group": "P-6", "share_of_atoms": 0.58, "formation_energy_eV_per_atom": -0.176, "structure_is_from": "the Materials Project"}, {"formula": "Hf2Cu7", "space_group": "C2/m", "share_of_atoms": 0.252, "formation_energy_eV_per_atom": -0.168, "structure_is_by_analogy": true}, {"formula": "Hf7Cu10", "space_group": "Cmce", "share_of_atoms": 0.168, "formation_energy_eV_per_atom": -0.19, "structure_is_from": "the Materials Project"}], "energy_above_that_mixture_meV_per_atom": 81}, "structure": {"cell": {"a": 7.422, "c": 7.124}, "sites": [["Hf", "3a", 0, 0, 0], ["Zr", "3b", 0, 0, 0.5], ["Cu", "18f", 0.0016, 0.296, 0.7511]], "relaxed_in": "r²SCAN", "before_relaxation": {"source": "a calculated one from the Alexandria database", "space_group": "R-3", "cell": {"a": 7.499, "c": 7.199}, "sites": [["Hf", "3a", 0, 0, 0], ["Zr", "3b", 0, 0, 0.5], ["Cu", "18f", 0.002, 0.2952, 0.7502]]}}, "notes_on_the_results": {"notes": ["No lower state came from starting with parallel or opposed spins."]}, "run_times": {"relaxation_and_ground_state": ["The learned potential PET-MAD, first guess at the structure, which DFT may not use (8 atoms): 12 s on 4 vCPUs (AMD EPYC).", "r²SCAN single point, 8 runs (8 atoms): from 6 s (320 k-points, light settings) to 33 s (7×7×7 k-mesh, spin-polarised, light settings) on 4 vCPUs, summing to 2.0 min.", "r²SCAN single point, 4 runs: from 5 s (8 atoms, 10×10×10 k-mesh) to 73 s (16 atoms, 160 k-points, spin-polarised, light settings) on 16 vCPUs, summing to 2.7 min.", "r²SCAN relaxation (8 atoms, 320 k-points, 6 steps): 11 s on 16 vCPUs (Intel Xeon).", "r²SCAN single point with band energies (8 atoms, 432 k-points, bands at 401 k-points): 21 s on 16 vCPUs (Intel Xeon).", "r²SCAN single point with density of states (8 atoms, 160 k-points, 1,280-point k-mesh for the density of states): 17 s on 16 vCPUs (Intel Xeon).", "r²SCAN+SOC single point with density of states (8 atoms, 160 k-points, 1,280-point k-mesh for the density of states): 13 s on 16 vCPUs (AMD EPYC).", "Together these used 69 vCPU-minutes."]}}